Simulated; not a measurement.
{"film": "amorphous InGaZnO₄ of low density (4.75 g/cm³)", "defect": "an oxygen vacancy", "method": "Plane-wave PAW DFT in VASP 6.6.1, with the potentials In_d, Ga_d_GW, Zn, O and H, at 450 eV, in a periodic amorphous cell of about 72 metal atoms, made self-consistent at the one k-point (¼, ¼, ¼). Each run begins with a rough one in PBEsol, which in a charged cell gives a BRMIX warning, as it starts from neutral atoms. Every run is a single point at a structure that r²SCAN relaxed in our DFT code, in a cell that a learned potential had quenched. A defect's structure is a minimum from a search about one site. It needn't be the lowest there, nor its charge the stable one. The cell has one defect for about 100 O, and a uniform background cancels any charge. Its O are matched to the perfect film's by the least movement, which also names any vacant site, and a distance from the defect is from the nearest of that site and its H. r²SCAN and LAK are meta-GGAs, and HSE06 is a screened hybrid. A quadrupole coupling, as NMR sees it, is C_Q = eQV_zz/h, where V_zz is the largest principal value in size of the electric field gradient at the nucleus, with the atoms at rest and no spin. η is that tensor's asymmetry, from 0 to 1, and near 1 the sign of C_Q means little. Q is 2.85783 for ²H, −25.58 for ¹⁷O, 772 for ¹¹⁵In, 107 for ⁷¹Ga and 122 for ⁶⁷Zn, in mb (Pyykkö, Mol. Phys. 116, 1328, 2018), the last good to 8%. The cores are frozen, so their polarisation is left out. The atoms described are any H, any hydroxyl's O, the nearest metal to any H on metal and, where electrons are trapped, the nearby metal or pair of metals whose spheres gain most s electrons in r²SCAN. Beside an H, those must also match the metals that hold the electrons in our DFT code. If that leaves no O or no metal, the most changed one is added, which is that within 4 Å whose 1s level the defect moves most, up or down. In, Ga and Zn count as bonded to O within 2.65, 2.35 and 2.5 Å, and to H within 2.45, 2.2 and 2.25, and H to O within 1.3.", "film's_making": "The film is modelled by 8 cubic, periodic and stoichiometric cells of 168 atoms, with no surface and no hydrogen of their own. A learned potential cooled each from a melt, at 10 K/ps from 1,900 to 700 K, in a swollen box that it then released, which left it less dense, with wider voids. r²SCAN relaxed the cells to zero pressure, though a cube keeps a shear stress of about 1 GPa, and aged them: it put a vacancy (neutral, and +2) or a proton at each O, or a hydride beside each metal atom, relaxed, undid that and relaxed again, and kept any form that was over 0.04 eV lower with no O–O or metal–metal bond. A wider search can still find lower ones. A sputtered or ALD film isn't made so, and its structure may differ.", "known_errors": "Against PySCF's r²SCAN with all electrons in 11 small molecules, the gradients at In, Ga and Zn were on average 10 to 12% too small with the usual potentials, and 2 to 4% with semicore ones, which free the next s and p shells. With either they were about 4% too small at O, and 3% too large at H. In four cells of amorphous InGaZnO₄, semicore potentials raised In's by 10%, Ga's by 9% and Zn's by 4%. No value here is corrected for that. In five defects' cells with the usual potentials, a cutoff of 600 eV or four k-points moved an element's in r²SCAN by under 1% on average. No larger cell was tried, and no second code has repeated a film.", "lab_check": "Against seven measured couplings of Zn, Ga and O in crystalline oxides and hydroxides, r²SCAN's median miss was 20%, which misses our bar of 15%, LAK's 20% and HSE06's 18%. r²SCAN's were 20 to 26% too small at three Ga, 43% at the one Zn, and up to 17% too large at three O. With semicore potentials, which we tried afterwards, its median miss was 18%. We found none at In or H, or in a film.", "series": "Quadrupole couplings: oxygen vacancies in amorphous InGaZnO₄ of low density (4.75 g/cm³)", "cell": {"name": "cell 8, site 141", "atoms_with_no_defect": "In24 Ga24 Zn24 O96", "side_Å": 13.98, "film's_density_g/cm³": 4.75}, "charge": "0", "metals_about_the_vacant_site_in_the_perfect_film": "In2Ga", "atoms_within_4_Å_of_the_defect_or_described_below,_by_their_numbers_in_this_cell,_xyz_in_Å": "the vacant site: 0.00 0.00 0.00; In 0: -0.63 -0.09 -1.32; Ga 35: -1.43 0.57 1.08; O 161: 1.91 1.81 0.32; O 159: 1.03 0.38 -2.48; O 107: 1.48 -0.12 2.49; Zn 67: 1.10 1.84 2.05; O 111: -1.81 -0.93 2.18; O 79: 0.86 -2.55 1.35; O 81: -0.82 1.93 2.20; In 3: 2.57 -1.29 1.08; O 105: -0.06 -2.06 -2.28; O 164: -3.02 1.28 0.46; O 127: 2.71 -1.59 -1.07; Ga 40: 1.64 -1.36 -2.60; O 140: -1.48 2.17 -2.11; O 163: -2.67 -0.27 -2.05; In 2: -0.03 -1.58 2.99; In 22: 2.37 1.80 -1.87; Ga 44: -3.03 1.49 -1.44", "about_this_form": ["The film doesn't go back once this defect is undone, so its changes include a lasting rearrangement."], "nuclei": [{"nucleus": "¹⁷O of atom 140", "is": "the most changed O within 4 Å", "neighbours_(and_how_many_O_each_metal_has)": "Ga at 1.82 Å (4 O), Zn at 1.88 Å (3 O), In at 2.54 Å (4 O)", "from_the_defect_Å": 3.37, "in_the_perfect_film": "Ga at 1.86 Å (4 O), Zn at 1.92 Å (3 O), In at 2.21 Å (5 O)", "moved_from_there_Å": 0.32, "in_the_perfect_film_in_r²SCAN": {"C_Q_MHz": 5.86, "η": 0.79}, "C_Q_MHz": {"r²SCAN": -6.23, "LAK": -5.74, "HSE06": -6.43}, "η": {"r²SCAN": 0.71, "LAK": 0.72, "HSE06": 0.7}}, {"nucleus": "¹¹⁵In of atom 0", "is": "a metal with a share of the trapped electrons", "neighbours": "O at 2.08, 2.17, 2.27 and 2.54 Å; nearest metal Ga at 2.61 Å", "from_the_defect_Å": 1.46, "in_the_perfect_film": "O at 2.03, 2.07, 2.10, 2.19 and 2.21 Å; nearest metal Ga at 2.85 Å", "moved_from_there_Å": 0.66, "s_electrons_gained_in_r²SCAN": 0.15, "in_the_perfect_film_in_r²SCAN": {"C_Q_MHz": -270, "η": 0.07}, "C_Q_MHz": {"r²SCAN": -347, "LAK": -353, "HSE06": -369}, "η": {"r²SCAN": 0.97, "LAK": 0.95, "HSE06": 0.94}}, {"nucleus": "⁷¹Ga of atom 35", "is": "a metal with a share of the trapped electrons", "neighbours": "O at 1.84, 1.87 and 1.90 Å; nearest metal In at 2.61 Å", "from_the_defect_Å": 1.88, "in_the_perfect_film": "O at 1.83, 1.83, 1.85 and 1.88 Å; nearest metal Zn at 2.99 Å", "moved_from_there_Å": 0.23, "s_electrons_gained_in_r²SCAN": 0.08, "in_the_perfect_film_in_r²SCAN": {"C_Q_MHz": -11.3, "η": 0.14}, "C_Q_MHz": {"r²SCAN": 10.1, "LAK": 10.4, "HSE06": 10.3}, "η": {"r²SCAN": 0.7, "LAK": 0.85, "HSE06": 0.73}}], "other_atoms_within_4_Å": {"columns": "the atom (and its neighbours), its distance from the defect in Å, C_Q in MHz in the perfect film in r²SCAN, the same here in r²SCAN, LAK and HSE06, and η here in r²SCAN", "rows": ["O 161 (InGaZn, was GaZn2) 2.65 3.64 5.16 4.77 5.36 0.63", "O 159 (In2Ga) 2.71 4.61 3.76 3.42 3.93 0.43", "O 107 (In3Zn) 2.90 2.52 2.39 2.25 2.51 0.92", "Zn 67 (4 O) 2.97 14.2 21.1 21.5 21.7 0.80", "O 111 (InGaZn) 2.98 5.37 5.02 4.66 5.24 0.18", "O 79 (In3) 3.01 4.48 4.42 3.94 4.73 0.79", "O 81 (Ga2Zn) 3.04 5.44 5.39 -4.99 5.61 0.99", "In 3 (5 O, was 6 O) 3.07 287 254 250 268 0.23", "O 105 (InGa2) 3.07 5.28 5.26 4.84 5.48 0.42", "O 164 (InGa2) 3.31 5.75 5.17 4.71 5.41 0.52", "O 127 (In2GaZn, was In2Ga) 3.32 5.11 3.48 3.30 3.67 0.58", "Ga 40 (4 O) 3.36 19.5 -15.6 -15.5 -16.1 0.36", "O 163 (In2Ga) 3.37 5.48 5.30 4.87 5.50 0.89", "In 2 (5 O) 3.38 -110 -92 -90 -98 0.46", "In 22 (5 O) 3.52 190 -258 -256 -271 0.86", "Ga 44 (4 O) 3.67 -19.4 -23.0 -23.1 -24.3 0.12"]}, "run_times": ["r²SCAN ground state, with core levels and field gradients, in VASP, 2 runs (167 to 168 atoms): 868 to 887 s each on 16 vCPUs (AMD EPYC, Intel Xeon).", "LAK ground state, with core levels and field gradients, in VASP (167 atoms): 1,235 s on 16 vCPUs (AMD EPYC).", "HSE06 ground state, with core levels and field gradients, in VASP (167 atoms): 3,258 s on 16 vCPUs (Intel Xeon)."]}